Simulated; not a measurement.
{"formula": "C8H7NdO9", "space_group": "P-1", "property": "refractive index and optical absorption", "method": {"name": "r²SCAN+rVV10 by independent particles, moved to HSE06's gap, without excitons, local fields, phonons or spin–orbit coupling", "program": "our DFT code"}, "notes": ["Local fields, which are strong in a molecule or a molecular ion, would lower the index most along its bonds, and can halve the birefringence, though they hardly changed a carbonate's. The 4f electrons of Nd are held in the core, so every transition from or to them is missing, and the real crystal can absorb light below these onsets.", "The onsets share the error of HSE06's gap. In our tests on 19 crystals other than halides to which it gave over 6 eV, HSE06 missed the measured gap, mostly an edge of absorption, by 0.65 eV on average, and was usually too narrow.", "Coordinates of k are in the reciprocal axes of the conventional cell.", "The remaining notes are on the crystal's structure and ground state.", "Nd is calculated as trivalent, with its 4f electrons held in the core, so their moment and levels are left out. Its PAW file is pslibrary's, regenerated with an added f projector that was set by agreement with VASP.", "The gap in r²SCAN+rVV10 is usually too narrow, but the 4f levels that are left out, above all Pr's and Tb's, can really lie inside a wide gap, and make the real one narrower still."], "values": {"refractive_index_at_long_wavelengths": 1.68, "electronic_permittivity": 2.82, "refractive_index_at_589_nm": 1.7, "refractive_index_at_589_nm_by_polarisation": {"at 53° from b": 1.65, "at 31° from c": 1.68, "nearly perpendicular to the bc plane": 1.77}, "birefringence_at_long_wavelengths": 0.114, "birefringence_at_589_nm": 0.12, "abbe_number": 55, "onset_of_direct_absorption_at_1_per_μm_eV": 6.3, "onset_above_band_gap_eV": 0.23, "onset_of_direct_absorption_at_10_per_μm_eV": 6.87, "direct_absorption_at_589_nm_per_μm": 0, "efficiency_of_an_ideal_solar_cell_0.5_μm_thick_by_direct_absorption_percent": 0.0}, "structure": {"cell": {"a": 7.014, "b": 7.972, "c": 9.227, "alpha": 67.77, "beta": 86.26, "gamma": 83.59}, "sites": [["Nd", "2i", 0.2463, 0.0058, 0.3669], ["H", "2i", 0.0445, 0.6765, 0.2444], ["H", "2i", 0.2355, 0.6988, 0.038], ["H", "2i", 0.253, 0.4578, 0.9045], ["H", "2i", 0.3307, 0.0879, 0.8633], ["H", "2i", 0.3571, 0.4457, 0.5848], ["H", "2i", 0.4205, 0.7712, 0.7249], ["H", "2i", 0.422, 0.358, 0.1704], ["C", "2i", 0.0331, 0.1964, 0.9981], ["C", "2i", 0.0818, 0.2897, 0.8274], ["C", "2i", 0.1126, 0.6455, 0.7027], ["C", "2i", 0.2001, 0.4557, 0.7961], ["C", "2i", 0.2353, 0.1257, 0.6405], ["C", "2i", 0.2558, 0.1968, 0.7667], ["C", "2i", 0.3585, 0.3748, 0.712], ["C", "2i", 0.4383, 0.6578, 0.234], ["O", "2i", 0.0624, 0.3122, 0.2822], ["O", "2i", 0.0754, 0.0967, 0.6047], ["O", "2i", 0.1401, 0.7773, 0.9506], ["O", "2i", 0.1587, 0.102, 0.0896], ["O", "2i", 0.2319, 0.7511, 0.6148], ["O", "2i", 0.3232, 0.7563, 0.2853], ["O", "2i", 0.388, 0.0993, 0.5668], ["O", "2i", 0.3939, 0.5933, 0.1367], ["O", "2i", 0.4678, 0.2288, 0.2166]], "relaxed_in": "r²SCAN+rVV10", "starting_structure": "a measured one from the Crystallography Open Database"}, "ground_state": {"method": "r²SCAN+rVV10", "program": "our DFT code", "energy_above_hull_meV_per_atom": 126, "magnetic_order_without_4f_moments": "none"}, "notes_on_the_results": {"notes": ["Every transition is moved up by 1.29 eV, which makes the least direct gap 6.07 eV, as in HSE06. That is also its band gap, to within 0.02 eV.", "The transition across r²SCAN+rVV10's least direct gap, at the zone-boundary point k = (0, 0, 0.5), is forbidden or nearly so: its Kane energy 2|p|²/m is under 0.01 eV. The first transition at that point whose mean Kane energy is 1 eV or more lies 1.24 eV higher.", "Some polarisation reaches 1 per μm at 6.20 eV, and at 6.43 eV all of them do, a spread of 0.22 eV. The first polarisation lies at 19° from a and the last at 38° from b, 85° apart.", "Up to 13 eV, the mean ε₂, smoothed, has peaks of 3.0 at 8.2 eV and 2.4 at 9.7 eV."], "on_the_method": {"known_error": "We have no test with 4f electrons held in the core, and in our tests on 54 other crystals with direct gaps over 1.2 eV, it missed the refractive index measured below the gap by 3% on average."}}, "run_times": {"this_property": ["Our DFT code, HSE06 single point with band energies (50 atoms, 12 k-points, bands at 6 k-points): 5.8 min on 16 vCPUs (AMD EPYC).", "Our DFT code, r²SCAN+rVV10 single point with independent-particle optics, 2 runs (50 atoms, 36 k-points): 47 s (1 k-point for the optics, 90 empty bands) and 7.0 min (128 empty bands) on 16 vCPUs (AMD EPYC).", "Together these used 3.6 vCPU-hours."]}}